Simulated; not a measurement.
{"step": "Rh(C2H4)(Cp)* → Rh(Cp)* + C2H4*", "abbreviations": {"Cp": "cyclopentadienyl, C5H5"}, "face": "MnP-type RhSi(011)", "about": "Part of a network of reactions for the thermal atomic layer deposition of RhSi on itself. The slab was cut from the crystal at rev-vdW-DF2's lattice (a = 5.570, b = 3.107, c = 6.393 Å), and is 7.0 Å thick, with its lowest 50% of atoms held and Si outermost. In rev-vdW-DF2 it had the lowest surface energy of 38 endings of 9 low-index faces that aren't polar, each in its smallest cell, at chemical potentials midway between those of the film's equilibria with its two neighbouring solids. In rev-vdW-DF2's tests of this slab with Cl, CO and an adatom, a finer k-mesh than the energies' moved an energy of adsorption by up to 0.02 eV (1.2%), and more held layers by 0.05 eV (3.8%), where the percentages are of those energies' mean size. The film is taken to be this form of the crystal, though it may grow in another, or be amorphous.", "method": "Plane-wave PAW DFT in our DFT code. rev-vdW-DF2 made the structures and vibrations, from starts that learned potentials proposed, and r²SCAN+rVV10, optB88-vdW and RPBE are single points on those structures. optB88-vdW is close kin to rev-vdW-DF2, so their agreement shows little, and RPBE has no dispersion, so it binds large fragments too weakly. A star marks what is adsorbed. Each fragment is alone in its cell on a clean face, where a film that grows is crowded and rough. Energies are electronic, with no zero-point energy unless they say so. The slab is Rh48Si48, with its lowest 48 atoms held, in a cell of 1.58 nm² by 25 Å, with a dipole correction. Its k-mesh is 2×2 shifted for structures and 2×2 shifted for energies, which are extrapolated from a Gaussian smearing of 0.2 eV. Each energy had a search for lower electronic states. rev-vdW-DF2's also tested for a magnet, and the other methods have spin only where it found one. Wavenumbers are with the slab held still, so by the reduced mass the stretch of a bond to one of its atoms is too low, by up to about half where that atom is much the lighter. Reactants and products are each at their lowest found, and apart, from runs that aren't among those timed here. Atoms count as bonded within 1.22 times the sum of their covalent radii plus 0.1 Å, and hollows of different stacking aren't told apart.", "search": "The learned potential PET-MAD began 32 scans, and refined the lowest, which it also tried at 24 other places. Another learned potential climbed from 32 copies of the lowest tops. DFT tried 3 of the lowest paths, and a lower one may exist. Moves between sites and conformers are taken to be faster than the step. One calculator jumped between all these structures, which is the likely cause of any warning on its trajectory's energy.", "known_errors": ["Against 15 barriers of small molecules on Ru, Rh, Ir and NiAl, derived from measurements (three are those of functionals that match molecular beams, one of them RPBE), the mean absolute error was 0.41 eV (46% of the mean size) in rev-vdW-DF2, 0.50 (55%) in r²SCAN+rVV10, 0.35 (39%) in optB88-vdW and 0.16 (18%) in RPBE. On average rev-vdW-DF2 put the 7 from the gas 0.56 eV (77%) too low, the 5 splittings on the surface 0.29 eV (31%) too low and the 3 recombinations 0.28 eV (22%) too high. In rev-vdW-DF2, 29 differences between them of over 0.2 eV (0.87 on average) were 58% off, and 86% had the right sign. So rev-vdW-DF2 missed our pass mark (0.2 eV and 25%, with differences under 50% off and 85% right in sign). RPBE met it. Trends between faces are barely tested. No measured case had a halogen, a precursor or a large ligand, or was on Mo or a silicide.", "In all 26 whole reactions that were checked against tabulated enthalpies (of metal halides, carbonyls and RuO₄), all four methods put the way from the gaseous precursor to the film too far uphill, by a mean 1.6 to 1.9 eV a molecule (47% to 57% of the mean size). Their spread doesn't show this error, and how it's shared among the steps is unknown.", "A random 162 steps were searched again on PET-MAD alone, about three times as hard and from another seed. In rev-vdW-DF2 its top was over 0.1 eV lower (about 14% of a typical barrier) in 24, and that much higher in 11. Only 10 of the lower ones were converged saddles that lead to the products, and those were at most 0.5 eV lower.", "As a test of the program alone, VASP made r²SCAN+rVV10 single points on the same structures for 1099 steps of smaller fragments without spin. Its barriers differed from our DFT code's by a mean 0.004 eV (0.6% of their mean size), and by at most 0.03."], "outcome": "The top is a saddle that was converged on DFT's forces, with a negative curvature along its mode. DFT relaxations from its two sides gave the structures before and after it. Those could stop at 0.05 eV/Å, so either may be a shelf and no true minimum.", "top_above_the_reactants_eV": {"rev-vdW-DF2": 0.54, "r²SCAN+rVV10": 0.58, "optB88-vdW": 0.47, "RPBE": 0.38, "range": "0.20 eV, 41% of their mean size (0.11 eV without RPBE)"}, "reaction_energy_eV": {"rev-vdW-DF2": -0.68, "r²SCAN+rVV10": -0.73, "optB88-vdW": -0.72, "RPBE": -1.12, "range": "0.44 eV, 54% of their mean size (0.05 eV without RPBE)", "signs": "agree"}, "rates": {"about": "By transition-state theory, at kT/h over the highest in free energy of the top and the two sides, with no tunnelling, diffusion or count of equivalent paths. Where two fragments meet, a constant is per site, and is to be multiplied by both coverages. The adsorbate's atoms vibrate harmonically on a rigid slab, with imaginary modes and those under 50 cm⁻¹ raised to that, which understates the entropy of what is loosely bound.", "°C": [200, 300, 400], "forward": {"rev-vdW-DF2_zero_point_change_to_the_top_eV": -0.06, "rev-vdW-DF2_prefactor_over_the_top_at_300_°C_per_s": "5.2e+13", "log10_rate_constant_per_s": {"rev-vdW-DF2": [8.4, 9.4, 10.1], "r²SCAN+rVV10": [8.0, 9.1, 9.9], "optB88-vdW": [9.3, 10.1, 10.7], "RPBE": [10.2, 10.9, 11.4], "range": [2.2, 1.8, 1.5], "range_without_RPBE": [1.3, 1.0, 0.8]}}, "backward": {"rev-vdW-DF2_zero_point_change_to_the_top_eV": -0.04, "rev-vdW-DF2_prefactor_over_the_top_at_300_°C_per_s": "1.1e+14", "log10_rate_constant_per_s": {"rev-vdW-DF2": [1.4, 3.7, 5.3], "r²SCAN+rVV10": [0.4, 2.9, 4.6], "optB88-vdW": [1.8, 4.0, 5.6], "RPBE": [-1.5, 1.3, 3.3], "range": [3.3, 2.7, 2.3], "range_without_RPBE": [1.4, 1.1, 1.0]}}}, "in_rev-vdW-DF2": {"apart": {"Rh(C2H4)(Cp)*": "Rh to 2 Rh and 2 Si", "Rh(Cp)*": "Rh to 2 Rh and 2 Si", "C2H4*": "C to 1 Si (×2)"}, "along_the_path": {"before": {"eV_against_the_top_on_the_structures_mesh": -0.44, "parting_Rh1–C2_Å": 2.19, "bonded": "Rh to 2 Rh and 2 Si"}, "top": {"eV_against_the_top_on_the_structures_mesh": 0.0, "parting_Rh1–C2_Å": 2.85, "bonded": "Rh to 2 Rh and 2 Si"}, "after": {"eV_against_the_top_on_the_structures_mesh": -1.09, "parting_Rh1–C2_Å": 5.04, "bonded": "Rh to 2 Rh and 2 Si; C to 1 Rh; C to 1 Si"}}, "at_the_top": {"bonds_to_the_slab_Å": {"Rh1–Si(s)": [2.38, 2.42], "Rh1–Rh(s)": [2.81, 2.99]}, "own_bonds_Å": {"C2–C5": 1.35, "Rh1–C8": 2.37, "Rh1–C10": 2.32, "C8–C10": 1.43, "Rh1–C12": 2.2, "C10–C12": 1.43, "Rh1–C14": 2.18, "C12–C14": 1.45, "Rh1–C16": 2.3, "C8–C16": 1.43, "C14–C16": 1.43}, "bader_charge_e": -0.06, "bader_charges_e": {"Rh1": -0.05, "C2": -0.07, "C5": -0.06, "C8": -0.07, "C10": -0.08, "C12": -0.08, "C14": -0.08, "C16": -0.08}, "work_function_eV": {"clean": 4.84, "with_it": 4.06}, "d_band_centre_of_the_bonded_atoms_when_clean_eV": -2.06, "largest_move_of_a_slab_atom_Å": 0.17, "wavenumbers_cm-1": "124i 49 51 56 60 115 122 134 139 161 170 226 282 330 334 540 553 772 785 791 799 805 832 881 888 927 942 979 995 999 1034 1037 1101 1191 1243 1311 1320 1325 1397 1408 1417 1573 3026 3034 3097 3109 3117 3129 3132 3148 3154", "structure_Å": "Rh1 0.00 0.00 1.73; C2 -2.67 0.40 2.66; H3 -2.58 -0.27 3.51; H4 -3.26 0.04 1.82; C5 -2.16 1.65 2.68; H6 -2.33 2.34 1.84; H7 -1.63 2.05 3.54; C8 0.26 -0.07 4.08; H9 -0.48 0.23 4.81; C10 1.26 0.78 3.52; H11 1.42 1.83 3.75; C12 2.02 0.00 2.60; H13 2.88 0.34 2.02; C14 1.49 -1.34 2.60; H15 1.88 -2.19 2.03; C16 0.40 -1.38 3.52; H17 -0.20 -2.25 3.77; Rh(s) 0.94 -0.32 -0.90; Rh(s) -1.68 0.63 -0.66; Si(s) -0.96 -1.51 0.17; Si(s) 0.33 1.80 0.14"}}, "run_times": ["a search for a fragment's poses with the learned potential PET-MAD (113 atoms): 953 s on 16 vCPUs (AMD EPYC).", "a search for a step's saddles with the learned potential PET-MAD (113 atoms): 1,023 s on 16 vCPUs (Intel Xeon).", "rev-vdW-DF2 search for a saddle and its ends in our DFT code, with the learned potential PET-MAD choosing the steps (113 atoms): 1,360 s on 16 vCPUs (AMD EPYC).", "rev-vdW-DF2 relaxation of a slab in our DFT code (96 atoms): 34 s on 16 vCPUs (AMD EPYC).", "rev-vdW-DF2 single point on a slab in our DFT code, with a search for lower electronic states, 3 runs (96 to 113 atoms): 30 to 340 s each on 16 vCPUs (AMD EPYC).", "r²SCAN+rVV10 single point on a slab in our DFT code, with a search for lower electronic states, 2 runs (96 to 113 atoms): 138 to 198 s each on 16 vCPUs (AMD EPYC).", "optB88-vdW single point on a slab in our DFT code, with a search for lower electronic states, 2 runs (96 to 113 atoms): 26 to 57 s each on 16 vCPUs (AMD EPYC).", "RPBE single point on a slab in our DFT code, with a search for lower electronic states, 2 runs (96 to 113 atoms): 19 to 28 s each on 16 vCPUs (AMD EPYC).", "searches for saddles and their ends with a learned potential, and not DFT (113 atoms): 40 s on one shared H100.", "rev-vdW-DF2 force constants of an adsorbate by finite differences in our DFT code, 3 runs (113 atoms): 639 to 866 s each on 16 vCPUs (AMD EPYC)."]}